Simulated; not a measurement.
{"formula": "LiAlGe", "space_group": "F-43m", "property": "point defect", "of": {"defect": "Cr on Li's site"}, "method": {"name": "HSE06 supercell at one k-point, with the atoms held where r²SCAN left them after a search in PBEsol, and corrected for its size", "program": "VASP 6.6.1, with our DFT code for the band gap and the permittivities, and pydefect 0.10.1 for the correction", "known_error": "Twelve levels of V to Ni in five semiconductors, none an oxide or halide, lay 0.2 eV too near the valence band on average and up to 0.75."}, "notes": ["VASP then ran HSE06 on four of the defect's structures and on the perfect cell, with the atoms held. Those are the states that were stable in r²SCAN or might become so, with any other spin that lay lowest in PBEsol but that neither of the two could hold, and the hybrid hasn't tested any other charge. The valence-band top is the perfect cell's highest level, moved by r²SCAN's step from its k-point to the true top, and the gap of 0.4 eV is HSE06's by our DFT code.", "Where Cr has a partly filled d or f shell, its levels are less sure, since its structures and spins come from semilocal functionals, and a hybrid too can misplace such a shell.", "Only the nearest neighbours are listed, so longer bonds may be left out."], "caution": "The crystal's structure or ground state is in some doubt; see the notes after the results.", "values": {"host_band_gap_eV": 0.42, "stable_charges": [0], "transition_levels": []}, "structure": {"cell": {"a": 5.968}, "sites": [["Li", "4a", 0, 0, 0], ["Al", "4b", 0.5, 0.5, 0.5], ["Ge", "4c", 0.25, 0.25, 0.25]], "relaxed_in": "r²SCAN", "starting_structure": "a measured one from the Crystallography Open Database"}, "ground_state": {"method": "r²SCAN", "program": "our DFT code", "energy_above_hull_meV_per_atom": 0, "magnetic_order": "none"}, "notes_on_the_results": {"notes": ["Charges from +3 to −3 were calculated, in a supercell of 48 atoms whose images lie 10.3 Å apart. There, at one mean-value k-point, away from Γ, VASP relaxed 39 defect structures with PBEsol, and then, with r²SCAN, the best at each charge that the defect held. A relaxation stops, often at its first step in the second functional, once it is predicted to gain under 4 meV more in the first or 8 meV in the second, and that gain is counted. One that runs out of steps may have up to 50 meV left. The size correction (after Kumagai and Oba) uses a static permittivity of 16.9.", "The defect is neutral at every Fermi level, with no level found in the gap. No positive state was found to be stable in the gap. No negative state was found to be stable in the gap.", "Counting from the valence-band top, the study from r²SCAN's energies, in the same gap, has no level in the gap.", "At a charge of 0, with five unpaired electrons and 96% of the atoms' spin on one Cr, it has 4 Ge at 2.61 Å and 6 Al at 2.97 Å, where Li had 4 Ge at 2.58 Å and 6 Al at 2.98 Å.", "In HSE06 some of the charge is in a band at a charge of −1, −2 and −3, so those are left out.", "The remaining notes are on the crystal's structure and ground state.", "Learned potentials relaxed some other structures of this formula and put them higher, and DFT didn't calculate them, so one may still be lower.", "In r²SCAN, a gap as narrow as this crystal's is often half the real one, or less."]}, "run_times": {"this_property": ["Our DFT code, r²SCAN single point (3 atoms, 6×6×6 k-mesh): 4 s on 4 vCPUs (AMD EPYC).", "Our DFT code, HSE06 single point with band energies (3 atoms, 7×7×7 k-mesh, bands at 2 k-points): 19 s on 16 vCPUs (AMD EPYC).", "Our DFT code, r²SCAN single point with band energies (3 atoms, 7×7×7 k-mesh, bands at 4 k-points): 5 s on 4 vCPUs (AMD EPYC).", "Our DFT code, r²SCAN DFPT Γ-point phonons, permittivity and Born charges with their ground state (3 atoms, 7×7×7 k-mesh, 10×10×10 k-mesh for the density and further k-points of its own for the field's response): 20 s on 4 vCPUs (AMD EPYC).", "pydefect, finite-size charge corrections, 47 runs: 2 to 3 s each on 4 vCPUs, summing to 1.7 min.", "Its runs, timed or not, include those on the perfect crystal, and the semilocal search for the defect's structures."]}}